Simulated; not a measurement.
{"formula": "Li8SiO6", "space_group": "P6_3cm", "property": "surface energy and band edges", "of": {"face": "(0 0 0 1)", "terminations": ["3 Li, with 2 O at 0.53 Å beneath it as cut", "2 Li, with 3 O at 0.44 Å beneath it as cut"]}, "method": {"name": "r²SCAN on a slab", "program": "dft"}, "notes": ["The cut breaks 19.9 Li–O (1.94 to 2.03 Å) bonds per nm², for the two new faces together.", "The slab's two sides differ, so its energy and stress are their means, and any pair of numbers is in the order of the terminations.", "The slab is bare and stoichiometric. A learned potential (PET-OMat) chose its cut.", "The remaining notes are on the crystal's structure and ground state.", "The gap in r²SCAN is typically 20 to 30% too narrow, by our tests."], "caution": "Some of these results are doubtful; see the notes after them.", "structure": {"cell": {"a": 5.389, "c": 10.572}, "sites": [["Li", "4b", "1/3", "2/3", 0], ["Li", "6c", 0.3087, 0, 0.1416], ["Li", "6c", 0.3931, 0, 0.7822], ["Si", "2a", 0, 0, 0.4122], ["O", "2a", 0, 0, 0.2545], ["O", "4b", "1/3", "2/3", 0.1921], ["O", "6c", 0.2887, 0, 0.9587]], "relaxed_in": "r²SCAN", "starting_structure": "a measured one from the Crystallography Open Database", "slab": {"atoms": 60, "thickness_A": 21.1, "surface_cell": {"a": 5.39, "b": 5.39, "gamma": 120.0}}}, "values": {"mean_surface_energy_J_per_m2": null, "ionisation_energy_eV": null, "electron_affinity_eV": null}, "ground_state": {"method": "r²SCAN", "program": "dft", "energy_above_hull_meV_per_atom": 0, "magnetic_order": "none"}, "notes_on_the_results": {"notes": ["Those differ slightly, which adds to the error of any difference between the runs, and can by itself fail a check.", "As cut, the slab has an electric field inside, from a polar cut or from charge that passes between its sides, and it wasn't relaxed. Another termination of this face needn't have one. Such a field tilts a slab's levels, and makes its energy depend on its thickness. So its figures are unreliable, and none is given as a value."], "on_the_method": {"known_error": "None applies, since it gives no value."}}, "run_times": {"this_property": ["The learned potential PET-OMat, first guess at the structure, which DFT may not use (30 atoms): 9 s on 4 vCPUs (AMD EPYC).", "The learned potential PET-OMat, screening and relaxations of candidate slabs, 7 runs: from 9 s (at most 128 atoms) to 10 min (at most 200 atoms, 5 faces) on 16 vCPUs, summing to 31 min.", "r²SCAN single point (60 atoms, 16 k-points, cell with vacuum): 62 s on 4 vCPUs (AMD EPYC).", "r²SCAN single point (60 atoms, 121 k-points, cell with vacuum): 68 s on 16 vCPUs (AMD EPYC).", "r²SCAN single point, 5 runs (30 atoms): from 9 s (48 k-points) to 26 s (56 k-points) on 4 vCPUs (AMD EPYC), summing to 71 s.", "r²SCAN single point, 15 runs: from 12 s (90 atoms, 6 k-points, cell with vacuum) to 4.6 min (150 atoms, 44 k-points, cell with vacuum) on 16 vCPUs, summing to 21 min.", "r²SCAN relaxation in a fixed cell, 6 runs (cell with vacuum): from 18 s (90 atoms, 6 k-points, 4 steps) to 2.2 min (270 atoms, 4 k-points, 5 steps) on 16 vCPUs, summing to 5.7 min.", "r²SCAN single point with band energies, 3 runs (cell with vacuum): from 68 s (150 atoms, 8 k-points, bands at 18 k-points) to 3.5 min (270 atoms, 4 k-points, bands at 12 k-points) on 16 vCPUs (AMD EPYC), summing to 6.5 min.", "r²SCAN single point with band energies (30 atoms, 32 k-points, bands at 1 k-point): 8 s on 4 vCPUs (AMD EPYC).", "HSE06 single point with band energies (30 atoms, 32 k-points, bands at 1 k-point): 15 s on 16 vCPUs (AMD EPYC).", "HSE06 single point, 3 runs (cell with vacuum): from 62 s (90 atoms, 6 k-points) to 3.0 min (180 atoms, 2 k-points) on 16 vCPUs (AMD EPYC), summing to 5.9 min.", "Together these used 19 vCPU-hours.", "These runs were for 6 cuts of its faces together."]}}